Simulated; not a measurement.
{"formula": "Ba4PdP", "space_group": "P2/m", "property": "orbital make-up of the electronic states", "method": {"name": "r²SCAN+rVV10, with Löwdin's projections of the states", "program": "our DFT code", "known_error": "In our tests on 61 crystals, our DFT code and VASP agreed within 0.05 eV on a centre and 1 point on a share nine times in ten, but another choice of orbitals often changes a share by 10 to 60% of itself, and typically moves a centre by 0.1 eV, or by 0.3 for an early metal's d and 0.7 for a metal's p."}, "notes": ["Our DFT code projects the states on free atoms' orbitals, made orthogonal by Löwdin's method, and our own script averages over energy, so counts and shares are approximate.", "A shell's centre is the mean energy of the middle 80% of its filled states, over all its element's atoms, and its marks are the means around their 10% and 90% points. Its count includes its share of the bonds, so a formally empty shell has one too.", "Energies are from the Fermi level, and states are counted down to −12 eV, or −17 for Ba 5p and P 3p. A shell may have gaps between its marks, so its centre is a mean and needn't be a level. Weight in a distant band can pull a mark far out, and the centre too.", "Densities of states are of both spins, and are converged to about 5%, except beside narrow peaks and in dips. Those at the Fermi level are averaged over about 0.1 eV, so beside a steep edge they take in its tail.", "The rest of the states lies in shells that aren't named, such as most elements' outer s, or in no orbital, as between the atoms. Most metals' empty p shells aren't projected on, so their neighbours' counts and shares take in part of that weight.", "The empty d shell of Ba is projected on for the shares, and not for the counts.", "The d shell of Ba is wide enough to take in part of the neighbours' states, so its weight at the Fermi level can be too high.", "These states are calculated without spin–orbit coupling, which would split Ba 5p."], "structure": {"cell": {"a": 7.79, "b": 4.574, "c": 8.009, "beta": 92.25}, "sites": [["Ba", "2m", 0.2204, 0, 0.3387], ["Ba", "2n", 0.2244, 0.5, 0.8339], ["Pd", "1a", 0, 0, 0], ["P", "1f", 0, 0.5, 0.5]], "relaxed_in": "r²SCAN+rVV10", "starting_structure": "a calculated one from the Alexandria database"}, "values": {"filled_shells": {"Ba 5p": {"electrons_per_atom": 6.0, "centre_eV": -14.26, "lower_mark_eV": -14.5, "upper_mark_eV": -14.1}, "Pd 4d": {"electrons_per_atom": 9.7, "centre_eV": -2.97, "lower_mark_eV": -3.1, "upper_mark_eV": -2.8}, "P 3p": {"electrons_per_atom": 5.0, "centre_eV": -1.94, "lower_mark_eV": -2.7, "upper_mark_eV": -1.4}}, "states_at_the_fermi_level_per_eV_per_atom": 0.45, "mean_states_per_eV_per_atom_in_ranges_from_the_fermi_level": {"−1.5 to 0 eV": 0.33, "−0.3 to 0 eV": 0.53, "0 to 0.3 eV": 0.36, "0 to 1.5 eV": 1.21}, "shares_at_the_fermi_level_percent": {"Ba 5d": 66, "P 3p": 7, "Pd 4d": 1, "the rest": 27}, "states_at_the_fermi_level_per_eV_per_atom_of_its_element": {"Ba 5d": 0.44, "Pd 4d": 0.022, "P 3p": 0.18}}, "ground_state": {"method": "r²SCAN+rVV10", "program": "our DFT code", "energy_above_hull_meV_per_atom": null, "magnetic_order": "antiferromagnetic"}, "notes_on_the_results": {"notes": ["Within 1.5 eV of the Fermi level the density of states, per eV and atom and averaged over about 0.1 eV, is highest (1.68) at +1.35 eV. Unaveraged, it is under 0.002, as in a gap or a very light band, from about −1.56 to −1.16 eV.", "The remaining notes are on the crystal's structure and ground state.", "The spin density's absolute value adds up to 1.07 μB per formula unit, and the moments within atomic spheres, without their signs, to 0.04. Before it's relaxed, this state lies 9.0 meV per atom below the one without spin. Another pattern of the spins is too close in energy to rank, so the pattern is in doubt, and with it the bands near the Fermi level. DFT often gives a metal weak moments that the real one lacks, so this one's may not be real.", "The energy above the hull has no value, since the competing phases weren't searched for spins that no one atom holds, which could lower them too. The crystal's state without spin lies at least 61 meV per atom above the hull, by our list of measured and predicted phases in the same method, and perhaps much more."]}, "run_times": {"this_property": ["Our DFT code, r²SCAN+rVV10 single point with density of states, 4 runs (12 atoms, 96 k-points, 504-point k-mesh for the density of states, spin-polarised): 2.8 to 15 min each on 16 vCPUs (Intel Xeon), summing to 30 min.", "Of these, the runs added for the analysis of the shells (methods run: r²SCAN+rVV10) used 4.8 vCPU-hours.", "Of these, the runs added for the analysis of the Fermi level (methods run: r²SCAN+rVV10) used 3.2 vCPU-hours.", "A calculation may also rest on runs that weren't added for it."]}}